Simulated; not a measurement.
{"formula": "Mo2Co3Si", "space_group": "P6_3/mmc", "property": "magnetic ordering temperature, exchange couplings and magnons", "method": {"name": "r²SCAN linear response, with a classical Monte Carlo", "program": "The DFT code and UppASD 6.0.2"}, "notes": ["The spins are turned slightly, with all the electrons free to relax, and the energy is mapped on E = −Σ J e·e over pairs of unit vectors, so a positive J favours parallel spins.", "The model leaves out anisotropy, which can hold a collinear order against a small gain.", "The Curie–Weiss temperature is much rougher than an ordering temperature, and can have the wrong sign where couplings compete.", "A coupling's neighbours are the number of such pairs that an atom of its first site has, on average.", "The remaining notes are on the crystal's structure and ground state.", "r²SCAN puts the magnetic metals Cr, Fe and Co too low in energy beside many of their compounds, so one that has been made can seem unstable, most of all where that element is among its competing phases."], "caution": "Some of these results are doubtful; see the notes after them.", "values": {"curie_temperature_K": null, "mean_field_temperature_K": null, "curie_weiss_temperature_K": -47, "model_keeps_the_order": false, "magnon_bandwidth_meV": null, "mean_spins_with_what_they_induce_μB": {"Co": 0.81}, "chief_couplings": [{"pair": "Co–Co", "distance_Å": 2.3, "neighbours": 1.33, "spins": "opposed", "J_meV": -17.7}, {"pair": "Co–Co", "distance_Å": 2.3, "neighbours": 0.667, "spins": "parallel", "J_meV": -4.7}, {"pair": "Co–Co", "distance_Å": 2.43, "neighbours": 0.667, "spins": "parallel", "J_meV": 12.3}, {"pair": "Co–Co", "distance_Å": 2.43, "neighbours": 1.33, "spins": "opposed", "J_meV": 0.5}, {"pair": "Co–Co", "distance_Å": 3.95, "neighbours": 1.33, "spins": "parallel", "J_meV": -1.0}, {"pair": "Co–Co", "distance_Å": 3.95, "neighbours": 2.67, "spins": "opposed", "J_meV": -0.5}, {"pair": "Co–Co", "distance_Å": 4.1, "neighbours": 1.33, "spins": "parallel", "J_meV": 1.9}, {"pair": "Co–Co", "distance_Å": 4.1, "neighbours": 1.33, "spins": "opposed", "J_meV": 0.8}, {"pair": "Co–Co", "distance_Å": 4.1, "neighbours": 1.33, "spins": "opposed", "J_meV": 0.0}, {"pair": "Co–Co", "distance_Å": 4.57, "neighbours": 4, "spins": "parallel", "J_meV": 4.2}, {"pair": "Co–Co", "distance_Å": 4.73, "neighbours": 6, "spins": "parallel", "J_meV": {"from": -6.2, "to": 1.3}}, {"pair": "Co–Co", "distance_Å": 5.14, "neighbours": 5.33, "spins": "half opposed", "J_meV": -0.9}, {"pair": "Co–Co", "distance_Å": 5.14, "neighbours": 2.67, "spins": "opposed", "J_meV": -0.2}, {"pair": "Co–Co", "distance_Å": 7.03, "neighbours": 0.667, "spins": "parallel", "J_meV": 2.5}, {"pair": "Co–Co", "distance_Å": 7.03, "neighbours": 1.33, "spins": "opposed", "J_meV": 0.7}, {"pair": "Co–Co", "distance_Å": 7.03, "neighbours": 8, "spins": "67% opposed", "J_meV": -0.2}]}, "structure": {"cell": {"a": 4.729, "c": 7.378}, "sites": [["Mo", "4f", "1/3", "2/3", 0.0656], ["Co", "6h", 0.829, 0.658, 0.25], ["Si", "2a", 0, 0, 0]], "relaxed_in": "r²SCAN", "starting_structure": "a calculated one from the Materials Project"}, "ground_state": {"method": "r²SCAN", "program": "dft", "energy_above_hull_meV_per_atom": 34, "magnetic_order": "ferrimagnetic", "kind_of_order_is_decided_in_this_method": false}, "notes_on_the_results": {"notes": ["In this calculation it is a metal.", "All of one atom's couplings add up to: Co +38.8 meV. In such a sum each counts as positive where it favours this order. The model fades them out between 12 and 24 Å, and each sum is of the faded ones, though the chief couplings are given whole. Pairs that the crystal's symmetry relates have different couplings in this order, which no Heisenberg model on a rigid lattice would give. One cause may be that the order strains the cell, so that the pairs' lengths differ from those listed by up to 0.03 Å. The couplings are therefore averaged, and then add up to: Co +10.0 meV. In the model, parallel spins lie 11 meV per spin above this order, with the structure held.", "Cooled in UppASD, the model ends in a spiral or canted state, 21 meV per spin below this order. That gain is 80.5% of the cooled state's energy. In that state the Co–Co pairs at 2.30 Å that are parallel in this order have a mean cosine of −0.48, and the Co–Co pairs at 4.73 Å that are parallel in this order have a mean cosine of −0.31. That is for the averaged couplings. With those that were calculated, a small turn lowers this order's energy markedly, so a canted state or another order may lie lower.", "In a classical Monte Carlo (UppASD) the cooled state orders at 131 K, against 202 K in mean field. Since that state isn't the collinear order that was calculated, neither of its temperatures is given as a value. Couplings from small turns may not hold so far from the calculated order, so they suggest only that turning some spins would lower it. Moments this small change their size as they turn, which the model leaves out, so the temperatures may be wrong by a factor of two or more. In a ferrimagnet the Curie–Weiss temperature describes only the susceptibility far above the transition, and says little about the transition itself.", "The response is on a k-mesh of 648 points, with a smearing of 0.1 eV.", "A metal's distant couplings converge slowly. In our test on 142 metals of up to 16 atoms, by the force theorem, a k-mesh 1.5 times as fine, with the couplings faded out by 36 Å, changed the mean-field temperature by a median 1%. It changed those stiffnesses and magnon speeds that we would give as values by a median 3%, and one in ten by over 14%, and it reversed the order's stability against small turns in 9 of the metals.", "The remaining notes are on the crystal's structure and ground state.", "The magnetic order is undecided, since the lowest states are too close to rank with confidence. DFT often gives a metal weak moments that the real one lacks, so this one's may not be real.", "In its magnetic order, a distortion strains the crystal by up to 0.5%, which is averaged out in the structure that is given."]}, "run_times": {"this_property": ["r²SCAN single point (12 atoms, 108 k-points, spin-polarised, light settings): 20 s on 4 vCPUs (AMD EPYC).", "r²SCAN single point with exchange couplings (12 atoms, 648 k-points, spin-polarised): 30 min on 16 vCPUs (Intel Xeon).", "UppASD, classical Heisenberg Monte Carlo temperature scan with the model's ground state (6 spins and 7,306 couplings per cell, supercells of some thousands of spins): 15 min on 4 vCPUs (AMD EPYC).", "Together these used 8.9 vCPU-hours."]}}